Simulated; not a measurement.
{"formula": "CsRb2HfBr8", "space_group": "P2/m", "property": "plasma frequency and Fermi velocity", "method": {"name": "r²SCAN+rVV10", "program": "The DFT code and BoltzTraP2 26.3.1", "known_error": "In our tests on 28 metals, its plasma frequencies missed the measured ones by 13% in the median and were mostly too high, most of all in the magnets Fe and FeSn, at 1.7 and 2.6 times the measured."}, "notes": ["BoltzTraP2 interpolated the bands from 380 irreducible k-points. The sums over the Fermi surface are at 300 K, without spin–orbit coupling. The plasma frequency is Drude's, unscreened. All electrons are taken to have one mean free path λ, which isn't calculated. Correlations that make electrons heavier are left out."], "caution": "Some of these results are doubtful; see the notes after them.", "values": {"plasma_frequency_eV": 1.98, "rms_fermi_velocity_1e5_m_per_s": 10.5, "resistivity_times_mean_free_path_1e-16_ohm_m2": 132, "lowest_plasma_frequency_eV": 0.01, "highest_plasma_frequency_eV": 3.43, "resistivity_times_mean_free_path_along_best_axis_1e-16_ohm_m2": 43.8, "resistivity_times_mean_free_path_along_worst_axis_1e-16_ohm_m2": null}, "structure": {"cell": {"a": 6.045, "b": 7.334, "c": 9.695, "beta": 107.23}, "sites": [["Cs", "1a", 0, 0, 0], ["Rb", "2n", 0.3478, 0.5, 0.6841], ["Hf", "1c", 0, 0, 0.5], ["Br", "2m", 0.359, 0, 0.7318], ["Br", "2n", 0.2439, 0.5, 0.0008], ["Br", "4o", 0.1776, 0.2497, 0.3737]], "relaxed_in": "r²SCAN+rVV10", "starting_structure": "a calculated one from the Alexandria database"}, "ground_state": {"method": "r²SCAN+rVV10", "program": "dft", "energy_above_hull_meV_per_atom": 44, "magnetic_order": "none"}, "notes_on_the_results": {"notes": ["The plasma frequency is 3.43 eV along a, 0.01 along b and 0.01 normal to the ab plane, with a root mean square of 1.98. On their own k-mesh, these sums have 0.046 states per eV and atom at the Fermi level.", "The resistivity times λ is 43.8 × 10⁻¹⁶ Ω m² along a, over 100000 along b and over 100000 normal to the ab plane, with a harmonic mean of 132. A product of over 999 isn't given as a value, since it is only rough, and the k-mesh's noise can make it far too low.", "A plasma frequency under 0.2 eV may be mostly the k-mesh's noise.", "Its free electrons move almost only along one direction. Such a metal often opens a gap by a Peierls distortion, which needs a larger cell or less symmetry than the relaxation allows.", "The remaining notes are on the crystal's structure and ground state.", "The ground state's Fermi level lies about 1.1 eV below a gap of about 1.2 eV, with 1 hole between them for every 12 atoms.", "In our runs, under 1% of the halogen-rich crystals that began from a measured structure were metals without moments. So the real crystal may distort, split its valences or take moments, and have a gap, though HSE06 seldom opened one in such a metal's own structure."]}, "run_times": {"this_property": ["r²SCAN+rVV10 single point with band energies, 5 runs (12 atoms, 120 k-points): from 13 s (bands at 63 k-points) to 36 s (bands at 158 k-points) on 16 vCPUs (Intel Xeon), summing to 2.5 min.", "BoltzTraP2, band interpolation and Boltzmann transport, 3 runs (12 atoms, 1 band): from 2 s (63 irreducible k-points) to 2 s (380 irreducible k-points) on 4 vCPUs (AMD EPYC), summing to 6 s.", "Together these used 40 vCPU-minutes."]}}